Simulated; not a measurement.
{"material": "PtSSe on Mo₀.₅W₀.₅S₂", "family": "stacked monolayers of transition-metal dichalcogenides", "design": {"first": "Mo0.5W0.5S2", "second": "PtSSe"}, "what": "The band offsets of one monolayer on another. The barrier for an electron is the second sheet's conduction edge less the first's, and for a hole the first's valence edge less the second's. Where a sheet's two faces are of different elements, the one named last faces the other sheet. A polar sheet's free structure may be given either way up. No sheet's stability was tested. Structures are Cartesian, in Å.", "method": "Each free sheet is relaxed in r²SCAN+rVV10 within its structure type, after a rough relaxation in PBEsol. Its band edges against the vacuum are HSE06's, with r²SCAN's shift by spin–orbit coupling. A slightly strained common cell, relaxed in r²SCAN+rVV10, adds the dipole that joining makes. It stands for a twisted or incommensurate stack, on which the spacing and binding depend. The sheets' mixing of states and screening of each other are left out, as are excitons, and an alloy is one ordered cell. All is in VASP, without spin polarisation.", "check_against_measurements": {"summary": "Five measured barriers for electrons, all between dichalcogenides of Mo, W or Pt, were missed by 0.07 eV on average, and the difference between two that share a sheet by 0.13 eV, against 0.29 for predicting no change. Three are differences of excitons' energies that neglect their binding, so are probably too small (Baranowski 2017, Catanzaro 2023, Zhao 2024), one is converted from a valence offset (Li 2021, with Goryca 2019's gaps), and the only one from tunnelling spectra was missed by 0.26 eV (Zhang 2025). No polar sheet, no sheet of Zr, Hf or Pd, and no gap or binding energy was checked.", "properties": {"barrier for electrons": {"bar": "missed, with only five measured junctions and four independent changes, where it asks for six of each (their error in a change was 0.13 eV, against 0.29 for predicting none)", "least_change_taken_as_resolved": "0.3 eV"}}, "failed": {"barrier for holes": "an error in a change of 1.12 eV, against a bar of 0.35 and 1.07 for predicting no change, mostly through three doubtful measurements among nine"}}, "caution": "Some of these results are doubtful; see the notes after them.", "first": {"name": "Mo0.5W0.5S2", "formula": "MoWS4", "structure_type": "trigonal prisms, with the metals ordered in a 2×2 cell", "edges_against_the_facing_vacuum_eV": {"r2SCAN": {"valence": -6.015, "conduction": -4.175}, "HSE06": {"valence": -6.237, "conduction": -4.026}, "HSE06_with_spin_orbit_shift": {"valence": -6.098, "conduction": -4.047}}, "edges_in_this_cell's_zone": ["K", "K"], "gap_eV": 2.051, "least_direct_gap_eV": 2.051, "vacuum_rise_from_far_to_facing_side_eV": 0.0, "before_relaxing": {"symbols": ["S", "Mo", "S", "S", "Mo", "S", "S", "W", "S", "S", "W", "S"], "cell": [[6.3142, 0.0, 0.0], [-3.1571, 5.468258, 0.0], [0.0, 0.0, 17.153204]], "positions": [[-0.0, 1.822753, 7.0], [0.0, 0.0, 8.576602], [-0.0, 1.822753, 10.153204], [-1.57855, 4.556881, 7.0], [-1.57855, 2.734129, 8.576602], [-1.57855, 4.556881, 10.153204], [3.1571, 1.822753, 7.0], [3.1571, 0.0, 8.576602], [3.1571, 1.822753, 10.153204], [1.57855, 4.556881, 7.0], [1.57855, 2.734129, 8.576602], [1.57855, 4.556881, 10.153204]]}, "relaxed": {"symbols": ["S", "Mo", "S", "S", "Mo", "S", "S", "W", "S", "S", "W", "S"], "cell": [[6.349885, 0.000298, 0.0], [-3.174685, 5.498715, 0.0], [0.0, 0.0, 17.119215]], "positions": [[0.002468, 1.83433, 7.0], [0.004849, 0.0028, 8.559608], [0.002468, 1.83433, 10.119215], [-1.584874, 4.583688, 7.0], [-1.582493, 2.752157, 8.559608], [-1.584874, 4.583688, 10.119215], [3.172849, 1.831845, 7.001734], [-0.004997, 5.49583, 8.559608], [3.172849, 1.831845, 10.117481], [1.585507, 4.581203, 7.001734], [1.582345, 2.746472, 8.559608], [1.585507, 4.581203, 10.117481]]}}, "second": {"name": "PtSSe", "formula": "PtSeS", "structure_type": "octahedra, like CdI₂", "edges_against_the_facing_vacuum_eV": {"r2SCAN": {"valence": -5.9, "conduction": -4.115}, "HSE06": {"valence": -6.179, "conduction": -3.911}, "HSE06_with_spin_orbit_shift": {"valence": -6.042, "conduction": -3.931}}, "edges_in_this_cell's_zone": ["Γ", "0.45 Å⁻¹ from Γ"], "gap_eV": 2.111, "least_direct_gap_eV": 2.29, "vacuum_rise_from_far_to_facing_side_eV": -0.744, "before_relaxing": {"symbols": ["S", "Pt", "Se"], "cell": [[3.4463, 0.0, 0.0], [-1.72315, 2.984583, 0.0], [0.0, 0.0, 16.970596]], "positions": [[-0.0, 1.989722, 7.0], [0.0, 0.0, 8.359818], [1.72315, 0.994861, 9.970596]]}, "relaxed": {"symbols": ["S", "Pt", "Se"], "cell": [[3.606292, 0.0, 0.0], [-1.803146, 3.12314, 0.0], [0.0, 0.0, 16.576884]], "positions": [[-0.0, 2.082093, 7.0], [-0.0, 0.0, 8.224162], [1.803146, 1.041047, 9.576884]]}}, "alignment": "type II, with electrons in Mo₀.₅W₀.₅S₂ and holes in PtSSe, 2.03 eV apart", "barriers_from_first_into_second_eV": {"electron": 0.079, "hole": -0.019}, "stack": {"principal_strains": [[0.012, 0.012], [-0.0116, -0.0116]], "spacing_A": 3.442, "rigid_binding_meV_per_A2": 16.06, "rise_of_second_sheet_by_the_dipole_eV": -0.037, "before_relaxing": {"symbols": ["S", "Mo", "S", "S", "Mo", "S", "S", "W", "S", "S", "W", "S", "S", "Mo", "S", "S", "Mo", "S", "S", "W", "S", "S", "W", "S", "S", "Mo", "S", "S", "Mo", "S", "S", "W", "S", "S", "W", "S", "S", "Mo", "S", "S", "Mo", "S", "S", "W", "S", "S", "W", "S", "S", "Pt", "Se", "S", "Pt", "Se", "S", "Pt", "Se", "S", "Pt", "Se", "S", "Pt", "Se", "S", "Pt", "Se", "S", "Pt", "Se", "S", "Pt", "Se", "S", "Pt", "Se", "S", "Pt", "Se", "S", "Pt", "Se", "S", "Pt", "Se", "S", "Pt", "Se"], "cell": [[12.851603, 0.0, 0.0], [6.425801, 11.130403, 0.0], [0.0, 0.0, 23.035099]], "positions": [[4.819351, 4.634884, 7.0], [3.212901, 5.559535, 8.559608], [4.819351, 4.634884, 10.119215], [8.032252, 4.634883, 7.0], [6.425801, 5.559535, 8.559608], [8.032252, 4.634883, 10.119215], [3.2129, 1.857614, 7.001734], [8.032251, 2.788741, 8.559608], [3.2129, 1.857614, 10.117481], [6.425801, 1.857613, 7.001734], [4.81935, 2.788742, 8.559608], [6.425801, 1.857613, 10.117481], [11.245152, 4.634884, 7.0], [9.638702, 5.559535, 8.559608], [11.245152, 4.634884, 10.119215], [14.458053, 4.634883, 7.0], [12.851602, 5.559535, 8.559608], [14.458053, 4.634883, 10.119215], [9.638702, 1.857614, 7.001734], [14.458053, 2.788741, 8.559608], [9.638702, 1.857614, 10.117481], [12.851602, 1.857613, 7.001734], [11.245152, 2.788742, 8.559608], [12.851602, 1.857613, 10.117481], [8.032251, 10.200086, 7.0], [6.425801, 11.124736, 8.559608], [8.032251, 10.200086, 10.119215], [11.245152, 10.200085, 7.0], [9.638701, 11.124736, 8.559608], [11.245152, 10.200085, 10.119215], [6.4258, 7.422815, 7.001734], [11.245151, 8.353942, 8.559608], [6.4258, 7.422815, 10.117481], [9.638701, 7.422815, 7.001734], [8.032251, 8.353943, 8.559608], [9.638701, 7.422815, 10.117481], [14.458052, 10.200086, 7.0], [12.851602, 11.124736, 8.559608], [14.458052, 10.200086, 10.119215], [17.670953, 10.200085, 7.0], [16.064502, 11.124736, 8.559608], [17.670953, 10.200085, 10.119215], [12.851602, 7.422815, 7.001734], [17.670953, 8.353942, 8.559608], [12.851602, 7.422815, 10.117481], [16.064503, 7.422815, 7.001734], [14.458052, 8.353943, 8.559608], [16.064503, 7.422815, 10.117481], [14.64448, 9.017243, 16.035099], [16.127356, 10.444218, 14.810937], [14.150186, 11.015008, 13.458215], [13.655895, 5.592504, 16.035099], [15.138772, 7.019479, 14.810937], [13.161602, 7.590268, 13.458215], [12.66731, 2.167765, 16.035099], [14.150187, 3.594739, 14.810937], [12.173017, 4.165529, 13.458215], [11.184433, 8.161059, 16.035099], [12.66731, 9.588033, 14.810937], [10.69014, 10.158823, 13.458215], [10.195848, 4.736319, 16.035099], [11.678725, 6.163294, 14.810937], [9.701555, 6.734083, 13.458215], [9.207264, 1.31158, 16.035099], [10.69014, 2.738554, 14.810937], [8.712971, 3.309344, 13.458215], [7.724386, 7.304874, 16.035099], [9.207263, 8.731848, 14.810937], [7.230093, 9.302638, 13.458215], [6.735801, 3.880134, 16.035099], [8.218678, 5.307109, 14.810937], [6.241508, 5.877899, 13.458215], [5.747217, 0.455395, 16.035099], [7.230094, 1.88237, 14.810937], [5.252924, 2.453159, 13.458215], [4.264339, 6.448689, 16.035099], [5.747216, 7.875663, 14.810937], [16.621649, 8.446453, 13.458215], [3.275754, 3.02395, 16.035099], [4.758631, 4.450924, 14.810937], [15.633064, 5.021714, 13.458215], [8.71297, 10.729613, 16.035099], [3.770047, 1.026185, 14.810937], [1.792877, 1.596974, 13.458215], [18.104526, 9.873428, 16.035099], [0.31, 0.17, 14.810937], [11.184433, 0.74079, 13.458215]]}, "relaxed": {"symbols": ["S", "Mo", "S", "S", "Mo", "S", "S", "W", "S", "S", "W", "S", "S", "Mo", "S", "S", "Mo", "S", "S", "W", "S", "S", "W", "S", "S", "Mo", "S", "S", "Mo", "S", "S", "W", "S", "S", "W", "S", "S", "Mo", "S", "S", "Mo", "S", "S", "W", "S", "S", "W", "S", "S", "Pt", "Se", "S", "Pt", "Se", "S", "Pt", "Se", "S", "Pt", "Se", "S", "Pt", "Se", "S", "Pt", "Se", "S", "Pt", "Se", "S", "Pt", "Se", "S", "Pt", "Se", "S", "Pt", "Se", "S", "Pt", "Se", "S", "Pt", "Se", "S", "Pt", "Se"], "cell": [[12.851603, 0.0, 0.0], [6.425801, 11.130403, 0.0], [0.0, 0.0, 23.160736]], "positions": [[4.819082, 4.633544, 7.003483], [3.212161, 5.556945, 8.550085], [4.818275, 4.633411, 10.102439], [8.032134, 4.633797, 7.002953], [6.425172, 5.5594, 8.551729], [8.031829, 4.637248, 10.100241], [3.213114, 1.859503, 7.007359], [8.032964, 2.789828, 8.552419], [3.216059, 1.858338, 10.099475], [6.426334, 1.85885, 7.004808], [4.820565, 2.788871, 8.552325], [6.429071, 1.856862, 10.096423], [11.24419, 4.633051, 7.001744], [9.637377, 5.559876, 8.54818], [11.239997, 4.637108, 10.095041], [14.458446, 4.632782, 7.002297], [12.850219, 5.557435, 8.547735], [14.455916, 4.633007, 10.097541], [9.63895, 1.859143, 7.007758], [14.45794, 2.788272, 8.552461], [9.63825, 1.857821, 10.100308], [12.85148, 1.858163, 7.00555], [11.24475, 2.789164, 8.552562], [12.851205, 1.858535, 10.098324], [8.031517, 10.199564, 7.00225], [6.425707, 11.124205, 8.551458], [8.034588, 10.202001, 10.096801], [11.245701, 10.199609, 7.0], [9.639806, 11.12473, 8.54904], [11.25075, 10.199701, 10.089407], [6.425274, 7.424476, 7.007493], [11.244915, 8.355001, 8.546059], [6.42539, 7.424756, 10.100209], [9.637834, 7.42378, 7.002535], [8.031335, 8.356277, 8.550189], [9.638188, 7.427518, 10.088792], [14.458628, 10.198825, 7.001036], [12.853848, 11.123872, 8.546936], [14.458331, 10.19469, 10.092986], [17.671531, 10.198888, 7.003171], [16.065391, 11.123419, 8.550886], [17.671903, 10.197323, 10.100341], [12.851664, 7.42396, 7.003577], [17.670206, 8.35378, 8.552344], [12.848908, 7.421924, 10.086867], [16.064927, 7.422858, 7.004342], [14.458214, 8.352608, 8.548365], [16.061739, 7.418157, 10.094701], [14.645157, 9.017372, 16.16024], [16.128031, 10.445241, 14.916033], [14.147986, 11.020238, 13.5403], [13.657829, 5.5922, 16.160345], [15.14064, 7.01929, 14.917422], [13.164411, 7.591608, 13.544527], [12.66795, 2.167972, 16.159772], [14.151578, 3.594549, 14.916006], [12.178008, 4.164477, 13.538189], [11.183727, 8.161079, 16.160429], [12.667458, 9.588374, 14.918599], [10.68649, 10.158449, 13.543043], [10.195633, 4.736398, 16.160106], [11.679139, 6.162913, 14.918745], [9.701575, 6.729451, 13.542581], [9.206865, 1.313089, 16.15956], [10.690809, 2.738286, 14.914803], [8.712607, 3.309526, 13.536147], [7.722334, 7.304706, 16.160068], [9.206716, 8.731908, 14.91788], [7.227296, 9.299178, 13.537336], [6.735249, 3.88113, 16.160736], [8.217792, 5.306116, 14.917393], [6.241318, 5.875835, 13.53555], [5.746615, 0.456502, 16.160606], [7.229018, 1.883891, 14.916453], [5.250282, 2.456066, 13.536066], [4.264695, 6.447854, 16.160585], [5.746719, 7.875172, 14.916082], [16.622762, 8.449255, 13.537685], [3.276874, 3.024304, 16.160665], [4.759301, 4.451488, 14.916796], [15.637427, 5.022389, 13.537074], [8.712224, 10.729528, 16.159433], [3.769721, 1.028039, 14.91652], [1.7921, 1.596436, 13.536308], [18.104021, 9.873322, 16.159771], [0.308869, 0.170207, 14.914779], [11.184141, 0.741935, 13.535094]]}}, "notes_on_the_results": {"warnings": ["One barrier is too near zero for this method to settle the type of alignment."]}, "run_times": ["r²SCAN+rVV10 relaxation of a free sheet in VASP, on 5×5 k-points (12 atoms): 887 s on 16 vCPUs (AMD EPYC).", "r²SCAN and HSE06 bands of a free sheet in VASP, on 6×6 k-points (12 atoms): 373 s on 60 vCPUs (Intel Xeon).", "r²SCAN bands of a free sheet with spin–orbit coupling in VASP, on 6×6 k-points (12 atoms): 262 s on 60 vCPUs (Intel Xeon).", "r²SCAN+rVV10 relaxation of a free sheet in VASP, on 9×9 k-points (3 atoms): 334 s on 16 vCPUs (Intel Xeon).", "r²SCAN and HSE06 bands of a free sheet in VASP, on 18×18 k-points (3 atoms): 274 s on 16 vCPUs (AMD EPYC).", "r²SCAN bands of a free sheet with spin–orbit coupling in VASP, on 36×36 k-points (3 atoms): 374 s on 16 vCPUs (Intel Xeon).", "r²SCAN+rVV10 search for the stack's spacing in VASP, on 2×2 k-points (87 atoms): 2,310 s on 60 vCPUs (Intel Xeon).", "r²SCAN+rVV10 relaxation of the stack in VASP, on 2×2 k-points (87 atoms): 2,464 s on 60 vCPUs (Intel Xeon).", "r²SCAN+rVV10 energy and dipole of the stack in VASP, on 2×2 k-points (87 atoms): 964 s on 60 vCPUs (AMD EPYC).", "r²SCAN+rVV10 energy and dipole of the stack's lower sheet in VASP, on 2×2 k-points (48 atoms): 362 s on 60 vCPUs (Intel Xeon).", "r²SCAN+rVV10 energy and dipole of the stack's upper sheet in VASP, on 2×2 k-points (39 atoms): 349 s on 60 vCPUs (Intel Xeon)."]}